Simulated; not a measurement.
{"material": "amorphous SiO₂/largely crystalline HfO₂ with an oxide layer of 75% Tc and 25% B", "family": "dipole layers between amorphous silica and largely crystalline hafnia", "design": {"dopant": "B", "codopant": "Tc", "share": 75}, "added_cations_1e14_per_cm2": {"B": 1.81, "Tc": 5.44}, "method": "Learned potentials made this structure. NEP89 quenched the two films, and PET-MAD relaxed them, and then, with every mass set to 25 u, melted the middle of the stack at 5000 K, held it at 3200 K for 4.5 ps, cooled it to 1400 K in 9 ps and then to 100 K, and relaxed it. r²SCAN at 500 eV (PAW, Γ point, dipole correction) then relaxed it for up to 12 steps, towards 0.12 eV/Å. Atoms tagged 0 stayed where the potentials put them, and those tagged 2 moved as one body. The undoped stacks' and crystalline oxides' values were calculated beforehand in the DFT code, with the same PAW files. A threshold shift is the vacuum step of a blank, which is the same stack with a layer of HfO₂, less this stack's. In trials with Tc alone, no chain of bonds joined the silica to the hafnia in 8 of 11 cells. The shift of such a cell is that of two separate faces with the oxide between them, and not of a bonded gate stack.", "check_against_measurements": "This method missed its check: for six elements, differences between mean shifts were 0.32 V off, where 0.25 was allowed and predicting no change gives 0.44. That supports a large change's direction, and not its size. The other quantities are unchecked. No measured shift was compared for B. No measured shift was compared for Tc.", "limits": "There is no silicon channel, gate metal or fixed charge, and the layer was put at the interface by hand. The potentials have no explicit long-range electrostatics. PET-MAD's energies favour large dipoles more than r²SCAN's do, so it probably exaggerates differences between layers. The slab's free faces can set its gap. The melt's height is fixed by an assumed volume for each oxide, which the added thickness mostly repeats.", "note": "This is one small glass. Its step scatters from glass to glass by 0.6 to 1.2 V, depending on the layer, so only the mean of many is a prediction. A state's shares are as the DFT code divides it among the atoms, and another division would give other shares.", "zero_of_the_shifts": "The blank only adds HfO₂ to HfO₂, which should shift nothing, yet its vacuum step lies 0.26 ± 0.05 V from that of the stack with no layer, for an unknown cause. So the zero of these shifts is unsure by about that much, and those from the blank were mostly more negative than the measured ones.", "r2SCAN": {"vacuum_step_hafnia_less_silica_eV": -1.776, "slab_gap_eV": 1.381, "highest_filled_state_shares": {"O": 0.93, "Si": 0.0, "Hf": 0.05, "Tc": 0.0, "B": 0.01}, "lowest_empty_state_shares": {"O": 0.46, "Si": 0.0, "Hf": 0.04, "Tc": 0.49, "B": 0.0}, "threshold_shift_V": 0.251, "largest_force_left_eV_per_angstrom": 0.622, "dopants": {"B": {"effective_coordination_number": 3.41, "oxygen_bond_angstrom": 1.423, "share_of_its_oxygens_on_Si": 0.0, "share_of_its_oxygens_on_Hf": 0.86}, "Tc": {"effective_coordination_number": 4.22, "oxygen_bond_angstrom": 1.742, "share_of_its_oxygens_on_Si": 0.0, "share_of_its_oxygens_on_Hf": 0.63}}, "Si_O_Si_bridges": 48, "oxygens_on_one_Si": 0, "O_O_bonds": 0}, "structure_from_the_learned_potentials": {"cell_angstrom": [10.5, 10.5, 31.0], "elements": "O Si Si O O O Si O O O O Si O Si Si O Si Si O O O Si Si O O O O O O O O O Si O O O Si Si O O O Si O O O O Si O Si O Si O O O O Si O O Si Si O O Si Si O O Si O Si O O O Hf O O Hf O O Hf O O O Hf Hf Hf O O Hf O O Hf O O Hf O O O Hf O O O O O O Hf Hf O O O O O O O O O O O Hf Hf O O O O O O Hf Hf O O Hf O O Hf Hf Hf O O O O Hf O Hf Hf Hf O Tc O O Tc O O O B O O Tc O O O O O Tc B O Tc O O O O O O O O O O Tc", "tags": "11011110011110101111101110110111100101000000001100000110011111001001000012212211222112212211122211111112211121121222122111212212221122222111122111111111111111111111111111111111", "positions_angstrom": [[1.604, 2.616, 9.452], [1.828, 8.156, 9.173], [0.545, 3.571, 8.634], [0.58, 2.492, 11.91], [10.303, 4.417, 9.816], [8.302, 2.706, 11.665], [4.855, 2.538, 11.357], [4.433, 6.752, 5.047], [5.133, 9.379, 5.543], [8.414, 9.702, 10.307], [4.858, 5.493, 9.287], [9.571, 5.627, 10.608], [9.272, 0.512, 12.46], [8.955, 9.348, 6.684], [5.547, 10.209, 11.854], [5.259, 4.156, 5.103], [0.31, 7.952, 11.629], [8.473, 9.691, 11.935], [1.642, 8.644, 12.279], [5.077, 2.084, 9.784], [8.323, 5.224, 11.591], [8.358, 6.497, 7.937], [2.744, 9.571, 11.481], [5.874, 3.749, 11.78], [3.286, 2.944, 11.505], [4.256, 7.725, 7.485], [8.93, 6.574, 9.446], [0.169, 6.337, 11.577], [6.817, 6.023, 7.861], [5.315, 1.267, 12.264], [9.433, 8.452, 12.327], [6.933, 9.619, 12.488], [5.872, 0.805, 9.145], [9.848, 2.943, 7.66], [9.446, 10.3, 7.898], [4.17, 9.443, 12.261], [4.066, 5.213, 5.481], [1.923, 2.179, 11.01], [5.896, 3.523, 7.514], [5.955, 1.586, 5.588], [10.474, 4.151, 5.371], [6.244, 3.152, 5.968], [1.408, 8.662, 7.721], [2.59, 8.597, 5.48], [10.284, 9.016, 5.758], [8.441, 7.936, 7.258], [7.389, 3.953, 11.217], [9.819, 1.346, 10.015], [6.064, 0.06, 6.202], [7.864, 3.404, 5.781], [1.165, 8.214, 6.188], [2.559, 4.74, 5.034], [1.379, 4.453, 7.537], [7.433, 1.192, 8.949], [2.242, 0.603, 11.285], [1.242, 4.994, 5.985], [0.971, 6.608, 6.017], [2.481, 6.655, 9.052], [9.641, 1.815, 11.57], [8.793, 0.37, 9.246], [5.675, 10.125, 10.236], [7.181, 4.098, 9.616], [9.262, 3.897, 6.445], [3.867, 6.323, 8.274], [2.941, 9.026, 9.96], [5.434, 0.229, 7.701], [4.122, 8.143, 5.886], [0.471, 8.31, 10.042], [6.134, 4.733, 8.575], [9.126, 5.378, 7.087], [7.634, 10.082, 6.044], [3.843, 5.244, 7.08], [6.244, 4.973, 18.466], [5.528, 7.709, 24.15], [5.526, 10.432, 23.956], [8.94, 0.017, 21.833], [9.027, 7.708, 24.148], [7.279, 5.222, 25.911], [0.12, 2.572, 20.451], [4.689, 4.396, 19.49], [9.03, 10.432, 23.957], [0.277, 2.782, 25.961], [9.027, 3.93, 25.538], [2.135, 10.425, 21.758], [4.368, 10.079, 18.65], [3.776, 5.223, 25.911], [9.025, 2.458, 24.148], [4.051, 2.65, 20.324], [3.776, 8.031, 25.963], [7.277, 2.781, 25.966], [8.992, 5.202, 21.742], [8.021, 8.656, 18.662], [5.096, 0.919, 19.939], [9.029, 9.179, 25.54], [0.278, 8.031, 25.963], [0.278, 10.473, 25.913], [7.301, 6.335, 22.364], [2.008, 4.739, 21.912], [2.585, 3.998, 16.793], [3.318, 6.38, 22.386], [2.669, 10.44, 19.846], [3.453, 7.88, 19.276], [1.664, 4.679, 14.058], [0.276, 5.223, 25.911], [2.028, 3.929, 25.538], [0.371, 7.485, 20.45], [6.165, 2.862, 20.855], [10.48, 6.338, 18.261], [7.277, 10.472, 25.913], [8.625, 1.837, 20.776], [7.092, 1.209, 22.332], [9.029, 5.182, 23.954], [3.801, 1.065, 22.21], [2.028, 10.432, 23.956], [5.528, 5.183, 23.955], [5.528, 2.458, 24.151], [3.971, 3.981, 21.971], [5.528, 3.929, 25.538], [7.277, 6.594, 24.437], [5.221, 1.011, 17.271], [2.065, 2.898, 20.851], [1.883, 8.42, 21.481], [2.028, 2.457, 24.148], [0.245, 6.365, 22.259], [3.777, 2.782, 25.964], [3.777, 1.342, 24.439], [5.867, 4.752, 21.78], [7.278, 8.031, 25.965], [2.026, 5.183, 23.955], [2.028, 9.179, 25.539], [7.697, 3.642, 22.259], [7.387, 9.209, 21.647], [0.276, 6.593, 24.437], [5.528, 9.179, 25.54], [0.276, 1.343, 24.438], [2.027, 7.709, 24.146], [3.777, 10.473, 25.914], [3.106, 2.451, 18.479], [1.914, 6.68, 15.922], [5.596, 10.32, 21.622], [4.081, 8.962, 21.98], [7.276, 1.343, 24.439], [3.777, 6.594, 24.437], [7.048, 7.513, 20.29], [2.035, 6.102, 20.354], [9.961, 4.761, 17.94], [0.937, 3.452, 18.474], [5.215, 6.705, 20.959], [1.062, 10.199, 17.987], [6.248, 6.873, 18.414], [7.757, 9.999, 16.364], [7.192, 5.233, 20.203], [2.231, 3.281, 17.918], [10.145, 9.305, 20.957], [5.64, 9.1, 19.908], [5.476, 2.217, 16.033], [4.13, 5.434, 14.916], [6.809, 1.8, 15.113], [0.386, 1.042, 22.136], [2.652, 10.317, 17.276], [8.242, 4.678, 17.667], [3.532, 7.522, 20.949], [7.385, 2.449, 21.497], [0.868, 8.625, 18.654], [7.142, 8.633, 17.119], [9.635, 4.231, 19.782], [5.786, 3.784, 16.786], [0.099, 3.847, 22.038], [9.004, 6.881, 20.457], [10.479, 4.413, 16.375], [4.154, 2.294, 15.002], [7.58, 7.366, 16.105], [0.077, 10.237, 16.642], [5.398, 8.969, 17.159], [0.347, 0.929, 19.024], [2.536, 5.205, 15.393]]}, "structure_after_r2SCAN": {"cell_angstrom": [10.5, 10.5, 31.0], "elements": "O Si Si O O O Si O O O O Si O Si Si O Si Si O O O Si Si O O O O O O O O O Si O O O Si Si O O O Si O O O O Si O Si O Si O O O O Si O O Si Si O O Si Si O O Si O Si O O O Hf O O Hf O O Hf O O O Hf Hf Hf O O Hf O O Hf O O Hf O O O Hf O O O O O O Hf Hf O O O O O O O O O O O Hf Hf O O O O O O Hf Hf O O Hf O O Hf Hf Hf O O O O Hf O Hf Hf Hf O Tc O O Tc O O O B O O Tc O O O O O Tc B O Tc O O O O O O O O O O Tc", "tags": "11011110011110101111101110110111100101000000001100000110011111001001000012212211222112212211122211111112211121121222122111212212221122222111122111111111111111111111111111111111", "positions_angstrom": [[1.603, 2.611, 9.447], [1.83, 8.146, 9.167], [0.545, 3.571, 8.634], [0.592, 2.47, 11.913], [10.305, 4.406, 9.824], [8.313, 2.687, 11.618], [4.853, 2.534, 11.349], [4.433, 6.752, 5.047], [5.133, 9.379, 5.543], [8.413, 9.696, 10.309], [4.857, 5.49, 9.286], [9.572, 5.621, 10.604], [9.276, 0.505, 12.454], [8.955, 9.348, 6.684], [5.54, 10.196, 11.845], [5.259, 4.156, 5.103], [0.306, 7.949, 11.622], [8.472, 9.688, 11.933], [1.633, 8.646, 12.278], [5.078, 2.08, 9.781], [8.331, 5.206, 11.593], [8.358, 6.497, 7.937], [2.743, 9.56, 11.475], [5.883, 3.734, 11.781], [3.286, 2.937, 11.499], [4.256, 7.725, 7.485], [8.931, 6.572, 9.448], [0.168, 6.334, 11.575], [6.817, 6.023, 7.861], [5.295, 1.253, 12.256], [9.429, 8.445, 12.324], [6.93, 9.626, 12.488], [5.873, 0.8, 9.143], [9.848, 2.943, 7.66], [9.446, 10.3, 7.898], [4.167, 9.426, 12.263], [4.066, 5.213, 5.481], [1.93, 2.167, 10.998], [5.896, 3.523, 7.514], [5.955, 1.586, 5.588], [10.474, 4.151, 5.371], [6.244, 3.152, 5.968], [1.408, 8.662, 7.721], [2.59, 8.597, 5.48], [10.284, 9.016, 5.758], [8.441, 7.936, 7.258], [7.397, 3.94, 11.204], [9.841, 1.32, 10.011], [6.064, 0.06, 6.202], [7.864, 3.404, 5.781], [1.165, 8.214, 6.188], [2.559, 4.74, 5.034], [1.379, 4.453, 7.537], [7.435, 1.187, 8.961], [2.254, 0.591, 11.258], [1.242, 4.994, 5.985], [0.971, 6.608, 6.017], [2.472, 6.645, 9.042], [9.653, 1.801, 11.558], [8.796, 0.362, 9.247], [5.669, 10.117, 10.231], [7.182, 4.095, 9.611], [9.262, 3.897, 6.445], [3.867, 6.323, 8.274], [2.947, 9.001, 9.964], [5.434, 0.229, 7.701], [4.122, 8.143, 5.886], [0.473, 8.309, 10.04], [6.134, 4.733, 8.575], [9.126, 5.378, 7.087], [7.634, 10.082, 6.044], [3.843, 5.244, 7.08], [6.927, 5.552, 17.808], [6.22, 8.245, 23.477], [6.218, 10.968, 23.284], [9.632, 0.583, 21.164], [9.719, 8.244, 23.476], [7.971, 5.758, 25.239], [0.804, 3.131, 19.79], [5.416, 5.034, 18.958], [9.722, 10.968, 23.284], [0.968, 3.318, 25.289], [9.719, 4.466, 24.866], [2.843, 10.94, 21.083], [5.053, 10.618, 17.973], [4.468, 5.759, 25.239], [9.717, 2.994, 23.476], [4.744, 3.221, 19.661], [4.468, 8.567, 25.291], [7.969, 3.317, 25.294], [9.67, 5.756, 21.079], [8.718, 9.177, 17.901], [5.734, 1.476, 19.272], [9.72, 9.715, 24.867], [0.97, 8.567, 25.29], [0.97, 11.009, 25.241], [7.973, 6.878, 21.694], [2.699, 5.274, 21.281], [3.281, 5.072, 16.515], [4.074, 6.887, 21.737], [3.326, 11.027, 19.169], [4.24, 8.602, 18.616], [3.043, 5.713, 13.666], [0.968, 5.759, 25.239], [2.72, 4.465, 24.865], [1.014, 8.073, 19.727], [6.866, 3.411, 20.161], [11.187, 6.89, 17.661], [7.969, 11.008, 25.241], [9.313, 2.398, 20.114], [7.781, 1.766, 21.658], [9.721, 5.718, 23.281], [4.48, 1.603, 21.537], [2.72, 10.968, 23.284], [6.22, 5.719, 23.283], [6.22, 2.994, 23.478], [4.65, 4.486, 21.352], [6.22, 4.465, 24.866], [7.969, 7.13, 23.765], [5.901, 1.545, 16.622], [2.75, 3.52, 20.136], [2.576, 8.927, 20.783], [2.72, 2.993, 23.476], [0.98, 6.892, 21.532], [4.469, 3.318, 25.292], [4.469, 1.878, 23.767], [6.547, 5.296, 21.097], [7.97, 8.567, 25.293], [2.718, 5.719, 23.282], [2.72, 9.715, 24.866], [8.372, 4.198, 21.591], [8.098, 9.775, 20.974], [0.968, 7.129, 23.764], [6.22, 9.715, 24.867], [0.968, 1.879, 23.766], [2.719, 8.245, 23.474], [4.469, 11.009, 25.242], [3.838, 3.162, 17.775], [2.569, 7.691, 15.509], [6.274, 10.872, 20.938], [4.723, 9.515, 21.209], [7.968, 1.879, 23.767], [4.469, 7.13, 23.765], [7.757, 8.114, 19.575], [2.82, 6.696, 19.656], [10.657, 5.323, 17.279], [1.596, 4.004, 17.784], [5.876, 7.354, 20.247], [1.733, 10.795, 17.307], [6.908, 7.443, 17.766], [8.419, 10.415, 15.52], [7.874, 5.828, 19.543], [2.935, 4.032, 17.339], [10.846, 9.844, 20.314], [6.402, 9.716, 19.22], [5.972, 2.798, 15.414], [5.124, 6.742, 15.146], [7.163, 2.424, 14.308], [1.087, 1.592, 21.454], [3.328, 10.914, 16.612], [8.934, 5.248, 17.027], [4.162, 7.973, 20.238], [8.073, 2.999, 20.826], [1.535, 9.221, 17.987], [7.799, 9.11, 16.368], [10.318, 4.798, 19.146], [6.422, 4.311, 16.204], [0.794, 4.387, 21.397], [9.682, 7.452, 19.804], [11.183, 5.044, 15.707], [4.508, 2.968, 14.612], [8.144, 7.768, 15.414], [0.749, 10.843, 15.968], [6.066, 9.499, 16.476], [0.999, 1.489, 18.377], [3.484, 6.318, 15.169]]}, "run_times": ["melt and quench of 2 cells with the learned potential PET-MAD, 64 runs (176 atoms): 3,810 to 7,221 s each on 4 vCPUs (AMD EPYC).", "r²SCAN relaxation, 127 runs (176 atoms): 197 to 989 s each on 16 vCPUs (AMD EPYC, Intel Xeon).", "HSE06 single point, 3 runs (176 atoms): 1,290 to 1,454 s each on 16 vCPUs (AMD EPYC, Intel Xeon)."]}